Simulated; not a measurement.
{"formula": "Ag6SiO4(SO4)", "space_group": "I4_1/amd", "property": "effective masses", "method": {"name": "HSE06 with spin–orbit coupling for the holes and without phonons, as the bare bands' conductivity masses, averaged over each edge's carriers at 300 K", "program": "dft"}, "notes": ["The remaining notes are on the crystal's structure and ground state.", "r²SCAN puts Cu's and Ag's filled d levels too high, so such a compound's gap is typically 0.8 to 1.5 eV too narrow, and can close."], "caution": "Some of these results are doubtful; see the notes after them.", "values": {"electron_mass_mₑ": 0.64, "electron_mass_in_the_lightest_direction_mₑ": 0.5, "electron_mass_in_the_heaviest_direction_mₑ": 0.73, "electron_density_of_states_mass_mₑ": 0.63, "effective_density_of_conduction_states_at_300_K_per_cm3": 1.3e+19, "hole_mass_mₑ": 1.3, "hole_mass_in_the_lightest_direction_mₑ": 1.2, "hole_mass_in_the_heaviest_direction_mₑ": 1.4, "hole_density_of_states_mass_mₑ": 1.2, "effective_density_of_valence_states_at_300_K_per_cm3": 3.4e+19}, "structure": {"origin_choice": 2, "cell": {"a": 6.932, "c": 18.061}, "sites": [["Ag", "8e", 0, 0.25, 0.1094], ["Ag", "16f", 0.2068, 0, 0], ["Si", "4a", 0, 0.75, 0.125], ["S", "4b", 0, 0.25, 0.375], ["O", "16h", 0, 0.0543, 0.8237], ["O", "16h", 0, 0.0749, 0.4224]], "relaxed_in": "r²SCAN", "starting_structure": "a measured one from the Crystallography Open Database"}, "ground_state": {"method": "r²SCAN", "program": "dft", "energy_above_hull_meV_per_atom": 0, "magnetic_order": "none"}, "notes_on_the_results": {"notes": ["Electrons at 300 K, from the DFT code's levels in HSE06, without spin–orbit coupling, which in r²SCAN hardly moves the levels near the edge. The sums are on a k-mesh of 4,096 points, which is filled where there are carriers. HSE06's levels were found at 39 distinct points, and give a gap of 0.91 eV. The electrons lie in one valley at Γ.", "Over all their valleys, the conductivity mass is 0.73 mₑ in the ab plane and 0.50 along c, with a harmonic mean of 0.64. The density-of-states mass is 0.63 mₑ, and so the complexity factor is 1.0, which is that mass over the conductivity mass's harmonic mean in all three directions, both unrounded, to the power 3/2. Among the calculated states within 0.1 eV of the edge, the next band lies at least 1.52 eV higher at the same wavevector.", "Holes at 300 K, from the DFT code's levels in HSE06, with spin–orbit coupling. The sums are on a k-mesh of 1,728 points, which is filled where there are carriers. HSE06's levels were found at 41 distinct points, and give a gap of 0.90 eV. The holes lie in one valley at Γ.", "Over all their valleys, the conductivity mass is 1.23 mₑ in the ab plane and 1.40 along c, with a harmonic mean of 1.28. The density-of-states mass is 1.23 mₑ, and so the complexity factor is 0.9, which is that mass over the conductivity mass's harmonic mean in all three directions, both unrounded, to the power 3/2. Among the calculated states within 0.1 eV of the edge, the next band lies at least 0.46 eV lower at the same wavevector."], "on_the_method": {"known_error": "We have no test on so narrow a gap, and in our tests on 15 crystals without moments and with gaps over 1 eV, HSE06's electron masses were typically 10% from the measured ones, while holes' are less sure."}}, "run_times": {"this_property": ["HSE06 single point, 2 runs (32 atoms, 32 k-points): 2.0 to 3.5 min each on 16 vCPUs (Intel Xeon).", "HSE06 single point with band energies, 9 runs (32 atoms, 32 k-points): from 3.4 min (bands at 2 k-points) to 6.9 min (bands at 7 k-points) on 16 vCPUs, summing to 43 min.", "r²SCAN single point with band energies, 2 runs (32 atoms, 16 k-points, bands at 23 k-points): 16 to 22 s each on 16 vCPUs (AMD EPYC).", "r²SCAN+SOC single point with band energies, 4 runs (32 atoms, 16 k-points): from 52 s to 3.6 min (both of those: bands at 11 k-points) on 32 vCPUs, summing to 8.7 min.", "HSE06+SOC single point with band energies, 8 runs (32 atoms, 9 k-points): from 6.9 min (bands at 5 k-points) to 20 min (bands at 6 k-points) on 32 vCPUs, summing to 79 min.", "Together these used 60 vCPU-hours."]}}